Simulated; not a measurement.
{"material": "amorphous SiO₂/largely crystalline HfO₂ with an oxide layer of 50% Dy and 50% Pa", "family": "dipole layers between amorphous silica and largely crystalline hafnia", "design": {"dopant": "Dy", "codopant": "Pa", "share": 50}, "added_cations_1e14_per_cm2": {"Dy": 3.63, "Pa": 3.63}, "method": "Learned potentials made this structure. NEP89 quenched the two films, and PET-MAD relaxed them, and then, with every mass set to 25 u, melted the middle of the stack at 5000 K, held it at 3200 K for 4.5 ps, cooled it to 1400 K in 9 ps and then to 100 K, and relaxed it. r²SCAN in our DFT code at 500 eV (PAW, Γ point, dipole correction) then relaxed it for up to 12 steps, towards 0.12 eV/Å. Atoms tagged 0 stayed where the potentials put them, and those tagged 2 moved as one body. The undoped stacks' and crystalline oxides' values were calculated beforehand in our DFT code, with the same PAW files. A threshold shift is the vacuum step of a blank, which is the same stack with a layer of HfO₂, less this stack's. The learned potential is poor for open 4f shells, so it melted Y in place of Dy, and only the DFT relaxation tells the two apart. There Dy is trivalent, with its 4f electrons held in the core, so their levels are left out of the gap.", "check_against_measurements": "This method missed its check: for six elements, differences between mean shifts were 0.32 V off, where 0.25 was allowed and predicting no change gives 0.44. That supports a large change's direction, and not its size. The other quantities are unchecked. Measured with Dy alone, in other stacks: about −0.25 V from a 1 nm cap, of which an unknown share reached the interface (Van Elshocht et al., Journal of Vacuum Science and Technology B 27, 209, 2009). No measured shift was compared for Pa.", "limits": "There is no silicon channel, gate metal or fixed charge, and the layer was put at the interface by hand. The potentials have no explicit long-range electrostatics. PET-MAD's energies favour large dipoles more than r²SCAN's do, so it probably exaggerates differences between layers. The slab's free faces can set its gap. The melt's height is fixed by an assumed volume for each oxide, which the added thickness mostly repeats.", "note": "This is one small glass. Its step scatters from glass to glass by 0.6 to 1.2 V, depending on the layer, so only the mean of many is a prediction. A state's shares are as our DFT code divides it among the atoms, and another division would give other shares.", "caution": "Some of these results are doubtful; see the notes after them.", "zero_of_the_shifts": "The blank only adds HfO₂ to HfO₂, which should shift nothing, yet its vacuum step lies 0.26 ± 0.05 V from that of the stack with no layer, for an unknown cause. So the zero of these shifts is unsure by about that much, and those from the blank were mostly more negative than the measured ones. This layer's mean shift is negative from the blank and positive from the stack with no layer, so the calculation doesn't show which way it moves a threshold.", "threshold_shift_of_all_cells_V": {"mean": -0.192, "standard_error": 0.068, "cells": 128, "mean_from_the_stack_with_no_layer": 0.073}, "r2SCAN": {"vacuum_step_hafnia_less_silica_eV": -0.83, "slab_gap_eV": 2.323, "highest_filled_state_shares": {"O": 0.82, "Si": 0.01, "Hf": 0.01, "Pa": 0.16, "Dy": 0.0}, "lowest_empty_state_shares": {"O": 0.1, "Si": 0.0, "Hf": 0.0, "Pa": 0.9, "Dy": 0.0}, "threshold_shift_V": -0.553, "largest_force_left_eV_per_angstrom": 0.071, "dopants": {"Dy": {"effective_coordination_number": 5.32, "oxygen_bond_angstrom": 2.261, "share_of_its_oxygens_on_Si": 0.62, "share_of_its_oxygens_on_Hf": 0.38}, "Pa": {"effective_coordination_number": 4.58, "oxygen_bond_angstrom": 2.125, "share_of_its_oxygens_on_Si": 0.45, "share_of_its_oxygens_on_Hf": 0.35}}, "Si_O_Si_bridges": 39, "oxygens_on_one_Si": 18, "O_O_bonds": 0}, "structure_from_the_learned_potentials": {"cell_angstrom": [10.5, 10.5, 30.0], "elements": "O O O O O O O O Si O Si O O O Si O Si O O Si O Si O O Si Si Si O O O Si O O O Si O Si O O O Si O O O O O O O O Si Si Si Si O Si O O O O Si O O Si O Si O Si O O O Si Si Hf O O Hf Hf O O O O Hf O O O O O Hf O Hf O O O O Hf O O Hf O Hf O Hf O O O O O O Hf O O O O Hf Hf Hf O Hf O O Hf O O O Hf O Hf O O O Hf Hf O O Hf O Hf O O O Hf O Hf O Pa O O O O Pa O Pa O O O Dy O O O O Pa Dy Dy Dy O O O O", "tags": "001010101101101100101000000111100101010101101000101000101111001110101011212122221212212111121121211212122211222212112122112122122122112111121211111111111111111111111111", "positions_angstrom": [[5.346, 7.885, 5.752], [6.791, 5.822, 6.153], [5.712, 2.954, 14.647], [0.037, 2.566, 6.968], [6.862, 4.72, 13.061], [3.437, 4.273, 8.387], [4.353, 5.119, 13.759], [1.665, 0.792, 6.0], [4.308, 6.128, 12.448], [10.136, 3.462, 14.28], [1.586, 2.216, 6.762], [7.411, 4.956, 10.313], [2.419, 9.044, 11.817], [2.336, 8.826, 7.499], [7.002, 10.361, 9.608], [1.636, 3.364, 10.063], [7.77, 0.373, 6.601], [4.191, 5.452, 6.129], [4.532, 1.112, 12.506], [1.474, 7.513, 7.975], [6.273, 2.839, 11.371], [8.383, 5.905, 6.422], [7.542, 0.557, 8.196], [5.347, 9.317, 7.949], [9.937, 8.491, 6.212], [5.214, 8.133, 9.063], [2.143, 9.734, 6.137], [10.198, 2.53, 11.686], [5.025, 7.499, 12.857], [4.093, 8.181, 10.129], [8.163, 0.107, 12.373], [5.153, 6.782, 8.148], [8.458, 3.424, 8.288], [1.565, 6.035, 14.808], [2.932, 2.97, 9.202], [10.049, 7.941, 14.521], [5.375, 6.476, 6.551], [9.818, 9.388, 19.027], [8.534, 5.994, 8.047], [2.852, 6.395, 11.819], [9.028, 3.075, 6.79], [5.578, 0.483, 10.218], [9.905, 4.702, 10.006], [8.937, 9.77, 6.302], [0.527, 7.438, 12.047], [9.098, 7.178, 5.676], [3.725, 9.862, 5.696], [1.899, 6.135, 7.195], [8.03, 0.334, 10.75], [8.52, 4.809, 9.158], [5.792, 4.585, 14.351], [2.922, 4.879, 6.956], [5.168, 9.394, 6.32], [10.449, 7.977, 7.667], [7.629, 9.395, 17.027], [0.84, 8.941, 5.433], [6.643, 8.729, 9.814], [8.455, 1.494, 13.243], [9.349, 9.61, 12.553], [9.973, 2.19, 13.287], [6.382, 10.398, 5.887], [2.355, 1.893, 8.149], [1.93, 7.578, 11.193], [4.004, 2.442, 10.218], [5.109, 1.766, 11.128], [8.192, 1.866, 6.093], [10.4, 8.495, 15.99], [2.261, 3.598, 6.164], [1.612, 7.364, 9.592], [8.988, 4.465, 5.938], [0.388, 3.803, 10.944], [6.433, 4.46, 11.501], [3.951, 2.372, 24.142], [9.336, 0.635, 20.72], [2.662, 4.125, 24.512], [2.78, 9.69, 16.965], [1.286, 4.124, 23.042], [0.163, 9.374, 22.745], [7.943, 5.867, 22.551], [7.938, 9.369, 22.55], [1.318, 9.228, 15.595], [3.948, 9.372, 24.142], [1.376, 0.703, 17.275], [5.416, 5.873, 22.744], [5.102, 7.622, 24.563], [6.746, 5.661, 18.771], [2.689, 9.372, 22.559], [5.517, 4.017, 19.291], [9.263, 4.133, 20.607], [0.255, 4.09, 19.18], [6.824, 2.373, 19.016], [7.907, 7.621, 24.503], [6.783, 0.522, 20.894], [4.363, 2.326, 18.89], [1.285, 7.625, 23.043], [4.095, 4.115, 20.745], [2.657, 0.622, 24.513], [3.039, 9.295, 20.443], [9.359, 7.588, 20.718], [3.953, 5.872, 24.14], [9.681, 2.289, 18.848], [6.537, 4.124, 23.037], [1.632, 2.535, 19.043], [10.348, 7.625, 24.567], [5.104, 4.123, 24.564], [2.659, 7.625, 24.515], [0.495, 4.332, 17.119], [1.538, 4.199, 20.913], [9.196, 9.372, 24.134], [2.693, 5.876, 22.558], [0.166, 2.375, 22.746], [5.412, 9.375, 22.747], [2.808, 3.728, 16.076], [9.198, 2.374, 24.135], [5.589, 0.703, 19.255], [0.4, 0.671, 19.155], [5.099, 0.624, 24.566], [2.974, 2.359, 20.461], [7.906, 0.625, 24.499], [10.346, 0.623, 24.563], [0.27, 7.597, 19.242], [1.571, 5.887, 18.942], [7.909, 4.126, 24.512], [6.861, 7.68, 20.768], [6.529, 0.624, 23.034], [7.94, 2.381, 22.551], [8.27, 9.368, 20.448], [0.169, 5.875, 22.75], [10.351, 4.122, 24.565], [1.59, 0.577, 20.824], [1.283, 0.624, 23.041], [9.198, 5.871, 24.137], [9.429, 5.918, 18.844], [6.762, 10.457, 16.129], [6.532, 7.624, 23.033], [4.119, 0.546, 20.681], [2.95, 5.83, 20.435], [4.402, 9.691, 18.444], [1.83, 9.179, 18.837], [2.691, 2.37, 22.56], [8.06, 5.942, 20.434], [5.414, 2.375, 22.746], [8.277, 2.354, 20.421], [6.752, 4.179, 20.915], [5.659, 0.905, 14.572], [0.563, 1.154, 13.932], [3.379, 7.641, 16.928], [5.07, 5.276, 11.263], [6.684, 10.161, 12.994], [8.096, 5.594, 16.809], [1.589, 7.622, 20.909], [10.345, 5.892, 13.552], [6.137, 5.347, 15.713], [0.207, 7.384, 17.116], [3.976, 0.138, 15.525], [4.684, 9.288, 11.851], [8.161, 3.746, 16.961], [4.121, 5.437, 18.541], [4.074, 7.568, 20.265], [8.744, 5.761, 14.802], [2.393, 5.601, 16.665], [0.995, 2.509, 15.947], [0.762, 9.47, 13.306], [5.208, 7.442, 18.34], [9.163, 9.477, 16.472], [7.249, 9.868, 18.593], [0.869, 4.717, 12.168], [7.13, 7.842, 17.024]]}, "structure_after_r2SCAN": {"cell_angstrom": [10.5, 10.5, 30.0], "elements": "O O O O O O O O Si O Si O O O Si O Si O O Si O Si O O Si Si Si O O O Si O O O Si O Si O O O Si O O O O O O O O Si Si Si Si O Si O O O O Si O O Si O Si O Si O O O Si Si Hf O O Hf Hf O O O O Hf O O O O O Hf O Hf O O O O Hf O O Hf O Hf O Hf O O O O O O Hf O O O O Hf Hf Hf O Hf O O Hf O O O Hf O Hf O O O Hf Hf O O Hf O Hf O O O Hf O Hf O Pa O O O O Pa O Pa O O O Dy O O O O Pa Dy Dy Dy O O O O", "tags": "001010101101101100101000000111100101010101101000101000101111001110101011212122221212212111121121211212122211222212112122112122122122112111121211111111111111111111111111", "positions_angstrom": [[5.346, 7.885, 5.752], [6.791, 5.822, 6.153], [5.848, 3.13, 14.667], [0.037, 2.566, 6.968], [6.913, 4.842, 13.009], [3.437, 4.273, 8.387], [4.439, 5.252, 13.817], [1.665, 0.792, 6.0], [4.354, 6.211, 12.472], [10.219, 3.545, 14.208], [1.586, 2.216, 6.762], [7.378, 4.994, 10.27], [2.495, 9.141, 11.747], [2.336, 8.826, 7.499], [6.995, 10.397, 9.601], [1.597, 3.326, 10.01], [7.77, 0.373, 6.601], [4.191, 5.452, 6.129], [4.604, 1.169, 12.506], [1.474, 7.513, 7.975], [6.291, 2.897, 11.384], [8.383, 5.905, 6.422], [7.542, 0.557, 8.196], [5.347, 9.317, 7.949], [9.937, 8.491, 6.212], [5.214, 8.133, 9.063], [2.143, 9.734, 6.137], [10.144, 2.586, 11.646], [5.11, 7.572, 12.829], [4.106, 8.152, 10.145], [8.208, 0.178, 12.316], [5.153, 6.782, 8.148], [8.458, 3.424, 8.288], [1.723, 6.154, 14.707], [2.932, 2.97, 9.202], [10.19, 8.036, 14.412], [5.375, 6.476, 6.551], [10.098, 9.483, 18.828], [8.534, 5.994, 8.047], [2.882, 6.49, 11.891], [9.028, 3.075, 6.79], [5.579, 0.552, 10.181], [9.901, 4.74, 9.993], [8.937, 9.77, 6.302], [0.593, 7.545, 11.958], [9.098, 7.178, 5.676], [3.725, 9.862, 5.696], [1.899, 6.135, 7.195], [8.032, 0.424, 10.71], [8.52, 4.809, 9.158], [5.917, 4.751, 14.348], [2.922, 4.879, 6.956], [5.168, 9.394, 6.32], [10.449, 7.977, 7.667], [7.899, 9.56, 16.842], [0.84, 8.941, 5.433], [6.615, 8.776, 9.848], [8.449, 1.559, 13.239], [9.416, 9.714, 12.456], [9.988, 2.267, 13.256], [6.382, 10.398, 5.887], [2.355, 1.893, 8.149], [2.025, 7.656, 11.144], [3.992, 2.491, 10.25], [5.132, 1.824, 11.115], [8.192, 1.866, 6.093], [10.623, 8.632, 15.842], [2.261, 3.598, 6.164], [1.662, 7.359, 9.574], [8.988, 4.465, 5.938], [0.388, 3.822, 10.898], [6.431, 4.523, 11.485], [4.265, 2.479, 23.903], [9.638, 0.754, 20.493], [2.976, 4.232, 24.273], [3.021, 9.767, 16.759], [1.6, 4.231, 22.803], [0.478, 9.481, 22.507], [8.257, 5.974, 22.312], [8.252, 9.476, 22.312], [1.537, 9.327, 15.387], [4.262, 9.479, 23.904], [1.637, 0.783, 17.065], [5.731, 5.98, 22.505], [5.416, 7.729, 24.324], [6.982, 5.849, 18.569], [3.004, 9.479, 22.32], [5.819, 4.12, 19.011], [9.546, 4.221, 20.399], [0.506, 4.197, 18.986], [7.092, 2.461, 18.777], [8.222, 7.728, 24.265], [7.083, 0.642, 20.66], [4.638, 2.42, 18.638], [1.599, 7.732, 22.805], [4.404, 4.226, 20.466], [2.971, 0.729, 24.275], [3.343, 9.389, 20.211], [9.653, 7.692, 20.53], [4.268, 5.979, 23.901], [9.955, 2.391, 18.598], [6.851, 4.23, 22.798], [1.896, 2.642, 18.811], [10.662, 7.732, 24.328], [5.418, 4.23, 24.326], [2.974, 7.732, 24.276], [0.725, 4.485, 16.924], [1.839, 4.309, 20.67], [9.51, 9.479, 23.896], [3.007, 5.983, 22.32], [0.48, 2.481, 22.507], [5.726, 9.481, 22.508], [2.975, 3.767, 15.878], [9.512, 2.48, 23.897], [5.864, 0.8, 19.029], [0.671, 0.771, 18.953], [5.414, 0.73, 24.328], [3.264, 2.464, 20.21], [8.22, 0.732, 24.261], [10.66, 0.73, 24.325], [0.545, 7.698, 19.061], [1.849, 5.996, 18.713], [8.223, 4.232, 24.274], [7.159, 7.807, 20.565], [6.843, 0.731, 22.796], [8.254, 2.488, 22.313], [8.561, 9.473, 20.241], [0.483, 5.982, 22.512], [10.665, 4.228, 24.327], [1.9, 0.679, 20.581], [1.597, 0.731, 22.803], [9.512, 5.978, 23.899], [9.693, 6.028, 18.664], [7.013, 10.629, 15.97], [6.846, 7.731, 22.795], [4.416, 0.646, 20.445], [3.245, 5.927, 20.198], [4.675, 9.784, 18.193], [2.108, 9.271, 18.62], [3.006, 2.477, 22.321], [8.322, 6.062, 20.221], [5.728, 2.481, 22.507], [8.55, 2.449, 20.182], [7.039, 4.284, 20.651], [5.878, 1.076, 14.46], [0.592, 1.224, 13.846], [3.595, 7.728, 16.686], [5.044, 5.306, 11.282], [6.744, 10.206, 12.928], [8.362, 5.805, 16.651], [1.901, 7.722, 20.681], [10.546, 6.002, 13.47], [6.313, 5.554, 15.672], [0.393, 7.51, 16.949], [4.241, 0.214, 15.347], [4.743, 9.346, 11.818], [8.331, 3.972, 16.893], [4.363, 5.508, 18.227], [4.365, 7.654, 19.969], [8.882, 5.816, 14.609], [2.647, 5.652, 16.508], [1.147, 2.615, 15.838], [0.848, 9.593, 13.181], [5.432, 7.531, 18.022], [9.431, 9.679, 16.292], [7.542, 9.999, 18.398], [0.939, 4.751, 12.071], [7.395, 8.013, 16.79]]}, "notes_on_the_results": {"known_limit": "Where our DFT code holds a lanthanide's 4f shell in the core, it uses pslibrary's PAW files with an added f projector. That projector was set by agreement with VASP, so a repeat in VASP isn't wholly independent. "}, "run_times": ["melt and quench of 2 cells with the learned potential PET-MAD, 64 runs (168 atoms): 2,068 to 5,717 s each on 4 vCPUs (AMD EPYC, Intel Xeon).", "r²SCAN relaxation in our DFT code, 128 runs (168 atoms): 324 to 1,745 s each on 16 vCPUs (AMD EPYC, Intel Xeon).", "HSE06 single point in our DFT code, 4 runs (168 atoms): 558 to 1,203 s each on 16 vCPUs (AMD EPYC, Intel Xeon)."]}